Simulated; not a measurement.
{"formula": "Ti4RhGa3", "space_group": "P4/mmm", "property": "orbital make-up of the electronic states", "method": {"name": "r²SCAN, with Löwdin's projections of the states", "program": "our DFT code", "known_error": "In our tests on 61 crystals, our DFT code and VASP agreed within 0.05 eV on a centre and 1 point on a share nine times in ten, but another choice of orbitals often changes a share by 10 to 60% of itself, and typically moves a centre by 0.1 eV, or by 0.3 for an early metal's d and 0.7 for a metal's p."}, "notes": ["Our DFT code projects the states on free atoms' orbitals, made orthogonal by Löwdin's method, and our own script averages over energy, so counts and shares are approximate.", "A shell's centre is the mean energy of the middle 80% of its filled states, over all its element's atoms, and its marks are the means around their 10% and 90% points. Its count includes its share of the bonds, so a formally empty shell has one too.", "Energies are from the Fermi level, and states are counted down to −12 eV, or −17 for Ti 3d, Ga 4s and Ga 4p. A shell may have gaps between its marks, so its centre is a mean and needn't be a level. Weight in a distant band can pull a mark far out, and the centre too.", "Densities of states are of both spins, and are converged to about 5%, except beside narrow peaks and in dips. Those at the Fermi level are averaged over about 0.1 eV, so beside a steep edge they take in its tail.", "The rest of the states lies in shells that aren't named, such as most elements' outer s, or in no orbital, as between the atoms. Most metals' empty p shells aren't projected on, so their neighbours' counts and shares take in part of that weight."], "caution": "The crystal's structure or ground state is in some doubt; see the notes after the results.", "structure": {"cell": {"a": 3.318, "c": 11.224}, "sites": [["Ti", "2g", 0, 0, 0.1229], ["Ti", "2g", 0, 0, 0.3756], ["Rh", "1c", 0.5, 0.5, 0], ["Ga", "1d", 0.5, 0.5, 0.5], ["Ga", "2h", 0.5, 0.5, 0.2462]], "relaxed_in": "r²SCAN", "starting_structure": "a calculated one from the Alexandria database"}, "values": {"filled_shells": {"Ti 3d": {"electrons_per_atom": 2.9, "centre_eV": -1.9, "lower_mark_eV": -4.9, "upper_mark_eV": -0.3}, "Rh 4d": {"electrons_per_atom": 8.3, "centre_eV": -3.32, "lower_mark_eV": -4.5, "upper_mark_eV": -1.5}, "Ga 4s": {"electrons_per_atom": 1.2, "centre_eV": -7.21, "lower_mark_eV": -9.3, "upper_mark_eV": -3.7}, "Ga 4p": {"electrons_per_atom": 2.4, "centre_eV": -3.27, "lower_mark_eV": -7.1, "upper_mark_eV": -1.1}}, "states_at_the_fermi_level_per_eV_per_atom": 0.82, "mean_states_per_eV_per_atom_in_ranges_from_the_fermi_level": {"−1.5 to 0 eV": 0.66, "−0.3 to 0 eV": 0.68, "0 to 0.3 eV": 0.96, "0 to 1.5 eV": 1.11}, "shares_at_the_fermi_level_percent": {"Ti 3d": 76, "Ga 4p": 9, "Rh 4d": 9, "Ga 4s": 1, "the rest": 5}, "states_at_the_fermi_level_per_eV_per_atom_of_its_element": {"Ti 3d": 1.23, "Rh 4d": 0.57, "Ga 4s": 0.029, "Ga 4p": 0.2}}, "ground_state": {"method": "r²SCAN", "program": "our DFT code", "energy_above_hull_meV_per_atom": 122, "magnetic_order": "ferrimagnetic", "kind_of_order_is_decided_in_this_method": false}, "notes_on_the_results": {"notes": ["Within 1.5 eV of the Fermi level the density of states, per eV and atom and averaged over about 0.1 eV, is highest (1.25) at +0.95 eV. Within 1.5 eV of the Fermi level it is lowest (0.56) at −1.15 eV.", "The remaining notes are on the crystal's structure and ground state.", "The magnetic order is undecided, since the lowest states are too close to rank with confidence. DFT often gives a metal weak moments that the real one lacks, so this one's may not be real."]}, "run_times": {"this_property": ["Our DFT code, r²SCAN single point with density of states (8 atoms, 484 k-points, 2,400-point k-mesh for the density of states, spin-polarised): 2.2 min on 16 vCPUs (Intel Xeon)."]}}